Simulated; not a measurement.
{"title": "On fluorinated bixbyite In₂O₃(111), with 3.4 F per nm², one In atom takes 1 py", "sort": "ligand addition", "process": "A model of a step in thermal atomic layer etching. Materials and reagents are varied systematically, so this pair needn't be a known or workable etch.", "surface": "fluorinated bixbyite In₂O₃(111), with 3.4 F per nm². The reacting atom is one of the top In atoms, chosen for its bonds to F. It starts with 3 O and 3 F as neighbours, of which no F is terminal.", "notation": "Each energy is that of its equation's right side less the left, so it's negative where energy is released. What isn't in square brackets is a gas. py is pyridine.", "series": [{"series": "On fluorides and fluorinated surfaces, a metal atom takes 1 py", "what_changes": "the surface", "here": "fluorinated bixbyite In₂O₃(111), with 3.4 F per nm²"}, {"series": "On fluorinated bixbyite In₂O₃(111), with 3.4 F per nm², one In atom takes 1 of a neutral base", "what_changes": "the ligand", "here": "py"}, {"series": "On fluorinated bixbyite In₂O₃(111), with 3.4 F per nm², one In atom takes one py after another", "what_changes": "their number", "here": 1}], "method": {"slab": "The slab was cut from the bulk crystal, with 3 trilayers, of which the lowest is held. Some of the top layer's O were each exchanged for two F, at places that were sought with the learned potential PET-MAD and ranked in r²SCAN+rVV10. Its back has the same ending, which is held too. For this record DFT relaxed all but the 43 held atoms of the slab's 126 (In₄₈O₆₆F₁₂), in a periodic cell of 14.32 by 14.32 Å at 120° (1.78 nm²) that is 27.5 Å high.", "dft": "Plane-wave PAW DFT in our DFT code, with a cutoff of 570 eV (around which the plane waves fade out), a 2×2 mesh of k-points shifted from Γ by 0.5 and 0.5 of a step, Gaussian smearing of 0.02 eV and a dipole correction. Each gas is one molecule in a box, at the same cutoff. Structures were converged on r²SCAN+rVV10's own forces, to 0.03 eV/Å unless a doubt says otherwise, by our optimiser, in which a learned potential only chooses the next point. Each energy is then a single point with a search for lower electronic states, magnetic ones included. The values in HSE06-D3(BJ), rev-vdW-DF2, RPBE and ωB97M-V are such single points on r²SCAN+rVV10's structures, and not those methods' own minima or saddles. RPBE has no dispersion term, so can put a state that dispersion binds, as it does a large adsorbed molecule, far too high.", "search": "Each changed surface was searched with the potential PET-MAD-S 1.6, learned from r²SCAN without spin, with D3(BJ) added, in 144 to 576 relaxations from random starts, short hot dynamics, ligands placed anew and hops of anions. Only forms in which every ligand is whole and bonded to the reacting atom, and no other metal atom has moved by over 1.6 Å, were counted. Those counts include a deeper search, from new starts and with more moves of anions, for the surface without its In atom and 3 F. The vacancy was also searched without the limit on moves, which gained 0.1 eV at most. Molecules' shapes and spins were searched with the learned potential OrbMol-v2. DFT relaxed the lowest one or few of each, and its own lowest is given. A lower form may exist."}, "known_errors": ["This sort of step hasn't been checked against measurements on surfaces.", "A search with twice the effort and another seed led DFT to a form of one of the changed surfaces over 0.1 eV lower in 11 of 46 repeated cases (by up to 1.33 eV). Those repeats were made without any deeper search. On halides, slabs with 1.5 to 2.1 times the atoms changed 12 cases' energies by 0.076 eV on average (2.1% of their mean size), and by at most 0.22. VASP, on the same structures and where it found the same total moments, changed 26 cases' energies by 0.035 eV on average (1.3% of their mean size), and by at most 0.18. A finer k-mesh changed 24 cases' energies by 0.007 eV on average (0.2% of their mean size), and by at most 0.08.", "With two or more ligands on the atom, one search alone can miss a far lower form. ", "Molecules and crystals passed our check of the changes between like cases, against measured or tabulated enthalpies, which include the vibrations that these energies lack. r²SCAN+rVV10's mean errors, with their shares of the enthalpies' mean size, were 0.17 eV (5%) for 19 sublimations of halides, 0.10 eV (9%) for 13 gaseous dimers and adducts, 0.31 eV (33%) for 9 gas reactions that each exchange two to four F for Cl (half of it from InF₃ alone) and 0.33 eV (35%) for 4 reactions that form gaseous acetylacetonates. In the first two groups its values mostly lie above the enthalpies. On r²SCAN+rVV10's structures the four shares were 4, 8, 50 and 52% in HSE06-D3(BJ); 11, 10, 39 and 46% in rev-vdW-DF2; 43, 42, 41 and 53% in RPBE; 4, 5, 35 and 24% in ωB97M-V.", "Energies are electronic ones, extrapolated to no smearing, with no zero-point, thermal or entropy terms and no spin–orbit coupling. They hold for this slab and coverage, and the slab's size wasn't varied for this case.", "These are differences between minima. No barrier was calculated, nor any decomposition of the ligands, and each gas is the one written molecule, though some would condense or form larger ones."], "values": [{"quantity": "energy to take up the last ligand", "definition": "[the starting surface] + pyridine → [the surface with 1 py on its In atom]", "eV": {"r²SCAN+rVV10": -0.75, "HSE06-D3(BJ)": -0.7, "rev-vdW-DF2": -0.58, "RPBE": 0.25, "ωB97M-V": -0.74}, "agreement": "The 4 methods with dispersion agree on the sign, and span 0.17 eV, or 23% of r²SCAN+rVV10's value. RPBE, without dispersion, has the opposite sign to r²SCAN+rVV10."}, {"quantity": "energy for the atom to leave with its ligands", "definition": "[the surface with 1 py on its In atom] → [the surface without its In atom and 3 F] + InF₃(py)", "eV": {"r²SCAN+rVV10": 5.72, "HSE06-D3(BJ)": 5.26, "rev-vdW-DF2": 4.6, "RPBE": 2.43, "ωB97M-V": 5.77}, "agreement": "The 4 methods with dispersion agree on the sign, and span 1.17 eV, or 20% of r²SCAN+rVV10's value. RPBE, without dispersion, has the same sign as r²SCAN+rVV10."}, {"quantity": "energy for the atom to leave as its plain halide", "definition": "[the starting surface] → [the surface without its In atom and 3 F] + InF₃", "eV": {"r²SCAN+rVV10": 6.65, "HSE06-D3(BJ)": 6.17, "rev-vdW-DF2": 5.54, "RPBE": 3.88, "ωB97M-V": 6.68}, "agreement": "The 4 methods with dispersion agree on the sign, and span 1.14 eV, or 17% of r²SCAN+rVV10's value. RPBE, without dispersion, has the same sign as r²SCAN+rVV10."}, {"quantity": "energy of the whole removal from this site", "definition": "[the starting surface] + pyridine → [the surface without its In atom and 3 F] + InF₃(py)", "eV": {"r²SCAN+rVV10": 4.97, "HSE06-D3(BJ)": 4.56, "rev-vdW-DF2": 4.02, "RPBE": 2.67, "ωB97M-V": 5.03}, "agreement": "The 4 methods with dispersion agree on the sign, and span 1.01 eV, or 20% of r²SCAN+rVV10's value. RPBE, without dispersion, has the same sign as r²SCAN+rVV10."}], "notes": ["In the search for the surface with 1 py on its In atom, the learned potential met a form 0.36 eV below its own lowest, in which a ligand was no longer bonded to the reacting atom, and which DFT didn't calculate. That form was passed over, so the state may be metastable."], "states": {"about": "All of these are r²SCAN+rVV10's, unless a key names another method. An atom's number is its place in the cell, and a bonded neighbour is any atom within about 1.3 times the sum of the covalent radii. A slab's gap and edges are those of the whole thin slab at its k-points, surface states and underside included, so they aren't the material's own. Those points omit Γ, so they can overstate even the slab's gap, and serve only to compare states. Where a molecule has no bound empty level, its LUMO is a state of its box. The dipole is the whole cell's, and is positive where its positive end is on top. Numbers differ from state to state. Positions are those of the reacting atom, its ligands and their bonded neighbours, or of the atoms around a vacancy, with the vacuum along +z.", "each": [{"state": "the starting surface", "formula": "In₄₈O₆₆F₁₂", "bonded_neighbours_Å": {"In102": "O85 2.11, O86 2.11, O84 2.11, F122 2.22, F123 2.22, F121 2.22"}, "bonds_that_tie_it_to_the_surface_Å": {"In102": [2.11, 2.11, 2.11, 2.22, 2.22, 2.22]}, "bader_charges_e": {"In102": 2.03}, "gap_eV": {"r²SCAN+rVV10": 1.99, "HSE06-D3(BJ)": 2.96}, "band_edges_from_the_vacuum_eV": {"r²SCAN+rVV10": {"highest_filled": -7.25, "lowest_empty": -5.26}, "HSE06-D3(BJ)": {"highest_filled": -7.94, "lowest_empty": -4.98}}, "dipole_e_Å": 0.04, "positions_Å": "O84 15.99 0.97 12.30; O85 14.33 -1.93 12.30; O86 12.65 0.96 12.30; In102 14.32 0.00 13.16; F121 14.38 1.89 14.32; F122 12.66 -0.89 14.32; F123 15.92 -0.99 14.32"}, {"state": "the surface with 1 py on its In atom", "formula": "In₄₈C₅H₅NO₆₆F₁₂", "other_starts_relaxed_by_dft_lie_higher_by_eV": [0.34, 0.34, 0.41], "bonded_neighbours_Å": {"In102": "O84 2.14, O86 2.15, O85 2.15, F122 2.31, F123 2.35, F121 2.42, N127 2.38"}, "bonds_that_tie_it_to_the_surface_Å": {"In102": [2.14, 2.15, 2.15, 2.31, 2.35, 2.42]}, "ligands'_bonds_to_metal_atoms_Å": ["py: N127–In102 2.38"], "rise_from_its_starting_place_Å": 0.3, "bader_charges_e": {"In102": 1.99, "N127": -1.29, "sum over the ligands": 0.15}, "gap_eV": {"r²SCAN+rVV10": 2.0, "HSE06-D3(BJ)": 2.97}, "band_edges_from_the_vacuum_eV": {"r²SCAN+rVV10": {"highest_filled": -6.28, "lowest_empty": -4.28}, "HSE06-D3(BJ)": {"highest_filled": -6.97, "lowest_empty": -4.01}}, "dipole_e_Å": 1.01, "positions_Å": "O84 15.93 0.94 12.41; O85 14.33 -1.87 12.39; O86 12.70 0.92 12.40; In102 14.32 -0.01 13.46; F121 14.32 2.25 14.32; F122 12.46 -1.08 14.32; F123 16.19 -1.13 14.33; N127 14.44 0.20 15.83; C128 13.40 0.07 16.67; C129 13.47 0.44 18.00; C130 14.65 0.97 18.50; C131 15.73 1.11 17.63; C132 15.58 0.72 16.31; H133 12.50 -0.35 16.26; H134 12.60 0.31 18.63; H135 14.73 1.27 19.53; H136 16.67 1.52 17.95; H137 16.41 0.83 15.62"}, {"state": "pyridine", "formula": "C₅H₅N", "bader_charges_e": {"N1": -1.24}}, {"state": "the surface without its In atom and 3 F", "formula": "In₄₇O₆₆F₉", "other_starts_relaxed_by_dft_lie_higher_by_eV": [0.38, 0.4, 0.47], "bonded_neighbours_Å": {"O86": "In110 2.06, In61 2.08, In100 2.13", "O85": "In109 2.06, In59 2.08, In101 2.13", "O84": "In108 2.06, In60 2.08, In99 2.13", "F120": "In110 2.12, In101 2.21", "F121": "In109 2.12, In99 2.21", "In110": "O86 2.06, O92 2.15, O89 2.15, O117 2.16, F120 2.12", "In109": "O85 2.06, O91 2.15, O88 2.15, O119 2.16, F121 2.12", "In108": "O84 2.06, O90 2.15, O87 2.15, O118 2.16, F122 2.12"}, "gap_eV": {"r²SCAN+rVV10": 1.71, "HSE06-D3(BJ)": 2.71}, "dipole_e_Å": 0.43, "positions_Å": "O84 16.06 0.93 12.23; O85 14.26 -1.97 12.23; O86 12.65 1.04 12.23; In108 16.14 2.71 13.27; In109 15.75 -2.93 13.27; In110 11.07 0.22 13.27; F120 12.13 -1.15 14.48; F121 16.41 -1.32 14.48"}, {"state": "InF₃(py)", "formula": "InC₅H₅NF₃", "bonded_neighbours_Å": {"In1": "F2 1.95, F4 1.96, F3 1.96, N5 2.23"}, "bader_charges_e": {"In1": 2.03, "F2": -0.73, "F3": -0.74, "F4": -0.73, "N5": -1.35}, "homo_lumo_gap_eV": {"r²SCAN+rVV10": 4.96, "HSE06-D3(BJ)": 5.77}, "positions_Å": "In1 7.47 10.52 7.70; F2 6.71 11.24 9.34; F3 8.46 11.81 6.62; F4 6.47 9.03 6.91; N5 9.25 9.31 8.26; C6 10.46 9.89 8.29; C7 11.60 9.16 8.61; C8 11.47 7.81 8.90; C9 10.21 7.22 8.86; C10 9.12 8.01 8.53; H11 10.50 10.94 8.03; H12 12.56 9.65 8.62; H13 12.34 7.22 9.15; H14 10.08 6.17 9.07; H15 8.12 7.60 8.46"}, {"state": "InF₃", "formula": "InF₃", "bonded_neighbours_Å": {"In1": "F4 1.92, F3 1.92, F2 1.92"}, "bader_charges_e": {"In1": 2.05, "F4": -0.68}}]}, "run_times": ["r²SCAN+rVV10 relaxation in our DFT code, with the learned potential PET-MAD choosing the steps, 13 runs (122 to 137 atoms): 87 to 628 s each on 16 vCPUs (AMD EPYC, Intel Xeon).", "r²SCAN+rVV10 single point in our DFT code, with a search for lower electronic states, 13 runs (122 to 137 atoms): 194 to 1,842 s each on 16 vCPUs (AMD EPYC, Intel Xeon).", "search for low forms with the learned potential PET-MAD and D3(BJ), 5 runs (122 to 137 atoms): 1,692 to 3,901 s each on 16 vCPUs (AMD EPYC, Intel Xeon).", "search for low forms with the learned potential PET-MAD and D3(BJ) (126 atoms): 1,986 s on 32 vCPUs (AMD EPYC).", "rev-vdW-DF2 single point in our DFT code, with a search for lower electronic states, 4 runs (122 to 137 atoms): 163 to 270 s each on 16 vCPUs (AMD EPYC, Intel Xeon).", "RPBE single point in our DFT code, with a search for lower electronic states, 4 runs (122 to 137 atoms): 143 to 216 s each on 16 vCPUs (AMD EPYC).", "HSE06-D3(BJ) single point in our DFT code, with a search for lower electronic states, 2 runs (122 to 126 atoms): 30 to 31 s each on one H200.", "ωB97M-V single point in our DFT code, with a search for lower electronic states, 2 runs (122 to 126 atoms): 99 to 112 s each on one H200.", "HSE06-D3(BJ) single point in our DFT code, with a search for lower electronic states (137 atoms): 2,140 s on 32 vCPUs (Intel Xeon).", "ωB97M-V single point in our DFT code, with a search for lower electronic states (137 atoms): 7,611 s on 32 vCPUs (AMD EPYC 9755).", "search for a molecule's low forms with the learned potential OrbMol-v2, 3 runs (4 to 15 atoms): 20 to 45 s each on 8 vCPUs (AMD EPYC, Intel Xeon).", "r²SCAN+rVV10 relaxation of a molecule in our DFT code, with the learned potential OrbMol-v2 choosing the steps, 3 runs (4 to 15 atoms): 20 to 208 s each on 16 vCPUs (AMD EPYC).", "r²SCAN+rVV10 single point of a molecule in our DFT code, with a search for lower electronic states, 2 runs (4 to 11 atoms): 34 to 74 s each on 8 vCPUs (AMD EPYC).", "rev-vdW-DF2 single point of a molecule in our DFT code, with a search for lower electronic states, 2 runs (4 to 11 atoms): 21 to 30 s each on 8 vCPUs (AMD EPYC).", "RPBE single point of a molecule in our DFT code, with a search for lower electronic states, 2 runs (4 to 11 atoms): 11 to 16 s each on 8 vCPUs (AMD EPYC).", "HSE06-D3(BJ) single point of a molecule in our DFT code, with a search for lower electronic states, 2 runs (4 to 11 atoms): 23 to 37 s each on 8 vCPUs (AMD EPYC).", "ωB97M-V single point of a molecule in our DFT code, with a search for lower electronic states, 2 runs (4 to 11 atoms): 58 to 92 s each on 8 vCPUs (AMD EPYC).", "HSE06-D3(BJ) single point in our DFT code, with a search for lower electronic states (122 atoms): 34 s on one H100.", "ωB97M-V single point in our DFT code, with a search for lower electronic states (122 atoms): 114 s on one H100.", "r²SCAN+rVV10 single point of a molecule in our DFT code, with a search for lower electronic states (15 atoms): 179 s on 16 vCPUs (Intel Xeon).", "rev-vdW-DF2 single point of a molecule in our DFT code, with a search for lower electronic states (15 atoms): 41 s on 16 vCPUs (Intel Xeon).", "RPBE single point of a molecule in our DFT code, with a search for lower electronic states (15 atoms): 22 s on 16 vCPUs (Intel Xeon).", "HSE06-D3(BJ) single point of a molecule in our DFT code, with a search for lower electronic states (15 atoms): 66 s on 16 vCPUs (Intel Xeon).", "ωB97M-V single point of a molecule in our DFT code, with a search for lower electronic states (15 atoms): 134 s on 16 vCPUs (AMD EPYC)."]}